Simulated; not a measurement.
{"material": "amorphous Ge₃₈S₃₈Te₂₄", "family": "infrared chalcogenide glasses", "design": {"base": "S", "second": "Te", "second_percent": 24, "third": "Ge", "third_percent": 38, "fourth": null, "fourth_percent": 0}, "nominal_atomic_percent": {"Ge": 38.0, "S": 38.0, "Te": 24.0}, "method": "One cell of this glass, which learned potentials quenched from the melt and DFT then relaxed. One cell's values scatter about the glass's. The melts were cooled under a load, which was chosen to bring six trial glasses near their measured densities. So fast a quench leaves more disorder than a real glass has, and the composition may really crystallise or unmix. VASP then calculated the cells in r²SCAN+rVV10 at one k-point, without spin. A learned potential proposes how the ions follow a strain or a field, and directions in which it slides are pinned. That can leave one cell's modulus a fifth too high. The moduli are Voigt's averages, an upper bound. Neighbours are counted within 0.4 Å of the sum of their covalent radii but not across four-membered rings, and their means are over the atoms. The mean bond length averages each kind of bond's median. The formation energy is from the elements' crystals and molecules, with no correction. The electrons' responses are plain r²SCAN's. The spectrum is of independent electrons on a finer mesh, with the empty bands raised by HSE06's shift. Tauc's line is fitted where α is 100,000 to 400,000 per cm. The index is at 1550 nm, from that spectrum alone. The index leaves out the defects' absorption, below the Tauc gap or under 0.25 eV in r²SCAN. A nearly gapless cell's index can be a fifth from the others'.", "check_against_measurements": {"summary": "Against measurements on chalcogenide films and glasses, this method's mean error, and its root-mean-square error in a change, were: density 3% low and 4% (32 cases, and 1 with no value); Young's modulus 14% low and 20% (32 cases); index 7% high and 11% (18 cases); dielectric constant κ 4% high and 24% (8 cases, and 2 with no value); Tauc gap 22% low and 29% (27 cases). Over amorphous materials of all sorts, they were 1% high and 2% for 50 bond lengths, and 1% high and 13% for 53 coordination numbers. Between like materials the Tauc gap did no better than predicting no change. There were too few cases to judge dielectric constant κ. No formation energy or thermal conductivity was compared.", "properties": {"density": {"bar": "met", "least_change_taken_as_resolved": "10%"}, "Young's modulus": {"bar": "missed, with an error in a change of 20%, against a bar of 13% and 44% for predicting no change", "least_change_taken_as_resolved": "22%"}, "refractive index": {"bar": "missed, with an error in a change of 11%, against a bar of 3.5% and 22% for predicting no change", "least_change_taken_as_resolved": "13%"}, "mean bond length": {"bar": "missed, with an error in a change of 2.7% among films, against a bar of 2% and 22% for predicting no change", "least_change_taken_as_resolved": "4%"}, "mean coordination number": {"bar": "missed, with an error in a change of 13% (15% among films), against a bar of 10% and 69% for predicting no change", "least_change_taken_as_resolved": "17%"}}, "failed": {"Tauc gap, between like materials": "an error in a change of 29%, against a bar of 9% and 24% for predicting no change"}}, "atoms_in_the_cell": {"Ge": 38, "S": 38, "Te": 24}, "density_g_per_cm3": 4.053, "youngs_modulus_gpa": 24.656, "mean_coordination": 2.74, "mean_bond_length_angstrom": 2.411, "formation_energy_ev_per_atom": -0.133, "bulk_modulus_gpa": 15.249, "shear_modulus_gpa": 10.019, "failures": [], "structure_from_the_learned_potential": {"cubic_cell_side_angstrom": 14.161, "positions_angstrom": {"Ge": [[5.699, 2.084, 7.487], [2.951, 10.188, 6.145], [11.925, 0.579, 9.037], [13.9, 0.743, 5.7], [8.711, 9.483, 3.43], [10.575, 1.465, 13.33], [1.2, 10.155, 3.237], [8.735, 13.955, 7.992], [4.425, 0.868, 13.577], [10.867, 7.65, 8.634], [13.745, 0.616, 12.508], [6.057, 3.68, 12.331], [13.557, 8.685, 12.264], [13.921, 7.529, 0.251], [5.084, 9.264, 3.59], [11.088, 9.306, 12.103], [8.042, 4.248, 5.376], [9.051, 1.219, 1.978], [8.691, 8.83, 0.063], [9.889, 6.935, 5.772], [5.449, 8.408, 11.634], [14.133, 4.352, 5.509], [8.517, 13.1, 13.097], [3.425, 4.629, 7.146], [10.089, 10.401, 6.136], [7.391, 0.806, 6.195], [0.805, 12.672, 5.718], [6.762, 13.41, 10.203], [5.033, 5.509, 4.219], [13.382, 11.513, 13.738], [5.505, 4.636, 10.065], [5.396, 12.266, 7.198], [3.303, 3.663, 1.682], [13.176, 3.562, 8.711], [13.321, 4.659, 2.168], [6.374, 11.836, 12.176], [2.521, 6.076, 12.765], [12.929, 1.269, 2.52]], "S": [[3.287, 8.069, 11.696], [8.457, 0.727, 9.992], [8.355, 8.671, 5.524], [6.828, 10.539, 2.91], [12.335, 5.992, 0.654], [3.002, 12.344, 5.482], [4.908, 6.107, 6.37], [12.128, 0.243, 4.545], [11.771, 3.283, 2.938], [9.288, 7.884, 2.006], [13.888, 1.085, 7.949], [6.414, 1.491, 12.67], [12.262, 4.073, 6.603], [9.784, 7.576, 12.726], [12.637, 2.477, 13.04], [9.23, 6.313, 7.809], [13.925, 5.917, 3.916], [6.839, 3.647, 8.583], [3.851, 2.611, 6.322], [6.479, 3.963, 3.662], [11.037, 0.263, 1.307], [5.824, 7.238, 3.047], [0.905, 2.427, 4.766], [10.854, 13.434, 7.551], [7.607, 12.044, 8.44], [14.157, 11.967, 3.762], [11.112, 2.565, 9.403], [1.551, 8.845, 5.021], [1.342, 5.41, 6.968], [9.638, 5.517, 4.172], [10.316, 10.931, 3.885], [5.048, 9.532, 5.832], [0.748, 10.422, 12.409], [6.282, 13.317, 5.29], [1.878, 7.118, 0.628], [3.015, 4.925, 3.51], [5.861, 10.318, 10.533], [3.387, 4.677, 9.394]], "Te": [[2.92, 2.582, 12.278], [2.325, 10.34, 8.647], [4.506, 1.369, 1.969], [0.2, 7.403, 10.175], [4.606, 0.256, 8.988], [9.47, 3.605, 0.625], [10.125, 11.023, 13.966], [6.796, 6.886, 10.026], [0.686, 13.583, 0.378], [6.122, 8.997, 14.076], [12.013, 5.97, 10.235], [8.472, 4.581, 12.369], [9.202, 1.861, 4.697], [3.432, 10.513, 1.988], [13.25, 9.492, 1.83], [4.86, 5.172, 0.062], [0.927, 3.391, 0.705], [7.454, 13.409, 1.397], [12.079, 8.273, 6.331], [3.95, 12.594, 12.878], [14.055, 11.314, 7.798], [1.403, 0.986, 10.723], [12.161, 13.177, 11.178], [10.327, 9.958, 9.702]]}}, "structure_relaxed_by_dft": {"cubic_cell_side_angstrom": 14.235, "positions_angstrom": {"Ge": [[5.719, 2.06, 7.581], [3.045, 10.385, 6.223], [12.075, 0.653, 9.084], [13.943, 0.798, 5.752], [8.722, 9.747, 3.294], [10.544, 1.018, 13.802], [1.289, 10.271, 3.324], [8.767, 14.123, 8.271], [4.481, 0.738, 13.678], [11.023, 7.807, 8.527], [13.79, 0.418, 12.655], [5.989, 3.658, 12.329], [13.637, 8.55, 12.328], [14.003, 7.441, 0.271], [5.159, 9.4, 3.595], [11.272, 9.282, 12.104], [8.066, 4.606, 5.461], [8.432, 0.958, 2.111], [8.673, 9.32, 14.091], [9.957, 7.157, 5.643], [5.246, 8.423, 11.505], [14.201, 4.361, 5.514], [9.471, 13.248, 12.495], [3.432, 4.614, 7.152], [10.135, 10.653, 6.028], [7.532, 0.915, 6.401], [0.834, 12.835, 5.686], [6.764, 13.479, 10.522], [5.032, 5.568, 4.219], [13.621, 11.32, 14.136], [5.51, 4.648, 10.069], [5.624, 12.343, 7.377], [3.334, 3.611, 1.667], [13.287, 3.671, 8.742], [13.365, 4.595, 2.216], [6.29, 11.536, 12.298], [2.49, 5.9, 12.925], [12.745, 1.258, 2.634]], "S": [[3.118, 7.837, 11.664], [8.454, 0.827, 10.286], [8.436, 8.928, 5.413], [6.793, 10.766, 2.825], [12.41, 5.926, 0.652], [3.032, 12.527, 5.488], [4.796, 6.196, 6.365], [12.077, 0.3, 4.752], [11.746, 3.342, 3.03], [9.299, 8.233, 1.818], [14.041, 1.123, 7.996], [6.465, 1.507, 12.882], [12.332, 4.127, 6.628], [9.782, 7.785, 12.753], [12.495, 2.107, 13.32], [9.317, 6.542, 7.703], [14.04, 5.913, 3.899], [6.86, 3.696, 8.564], [3.906, 2.606, 6.33], [6.516, 4.024, 3.777], [10.733, 0.195, 1.726], [5.913, 7.339, 3.126], [0.884, 2.436, 4.75], [10.881, 13.555, 7.746], [7.712, 12.154, 8.697], [14.21, 12.038, 3.76], [11.27, 2.612, 9.562], [1.677, 8.979, 5.105], [1.325, 5.359, 7.011], [9.699, 5.7, 4.09], [10.286, 11.25, 3.796], [5.139, 9.715, 5.839], [0.663, 10.386, 12.529], [6.569, 13.368, 5.498], [1.88, 7.043, 0.688], [3.029, 4.928, 3.463], [5.302, 10.355, 10.409], [3.381, 4.595, 9.402]], "Te": [[2.967, 2.508, 12.438], [2.338, 10.613, 8.711], [4.457, 1.266, 2.023], [0.355, 7.194, 10.338], [4.639, 0.253, 9.108], [9.337, 3.216, 0.452], [10.872, 11.185, 13.961], [6.742, 6.923, 10.019], [0.586, 13.535, 0.55], [6.022, 8.796, 13.956], [12.077, 6.056, 10.137], [8.401, 4.648, 12.483], [9.353, 2.245, 5.217], [3.458, 10.606, 1.988], [13.413, 9.408, 1.964], [4.866, 5.179, 0.067], [0.901, 3.267, 0.747], [7.692, 13.216, 0.375], [12.172, 8.454, 6.19], [3.894, 12.609, 12.85], [14.118, 11.367, 7.675], [1.378, 0.944, 10.917], [12.467, 13.127, 10.999], [10.668, 10.117, 9.686]]}}, "run_times": ["melt and quench on a learned NEP in LAMMPS, and an anneal on PET-MAD-S 1.6, 6 runs (100 atoms): 888 to 1,217 s each on 4 vCPUs (AMD EPYC, Intel Xeon).", "r²SCAN+rVV10 relaxation in VASP, 6 runs (100 atoms): 269 to 1,608 s each on 16 vCPUs (AMD EPYC, Intel Xeon).", "r²SCAN response to a field in VASP, 3 runs (100 atoms): 1,191 to 4,229 s each on 16 vCPUs (AMD EPYC, Intel Xeon).", "r²SCAN+rVV10 force constants in VASP, 3 runs (100 atoms): 592 to 641 s each on 16 vCPUs (AMD EPYC, Intel Xeon).", "r²SCAN+rVV10 elastic constants in VASP, 6 runs (100 atoms): 611 to 1,251 s each on 16 vCPUs (AMD EPYC, Intel Xeon).", "HSE06 levels in VASP, 4 runs (100 atoms): 141 to 240 s each on 16 vCPUs (AMD EPYC, Intel Xeon).", "r²SCAN optical spectrum in VASP, 4 runs (100 atoms): 375 to 427 s each on 16 vCPUs (Intel Xeon).", "r²SCAN response to a field in VASP, with no result: 3,546 s on 16 vCPUs (Intel Xeon)."]}